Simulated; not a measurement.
{"formula": "SrMg4Ni", "space_group": "Pmma", "property": "relaxed structure and formation energy", "method": {"name": "r²SCAN", "program": "dft", "known_error": "On alloys and other crystals with few anions or none in our tests, it missed measured formation enthalpies by 0.05 eV per atom and volumes by 1.5% on average. Its competing phases and elements may have used any of our builds. Put on one zero, their energies agreed within 0.13 meV per atom in nine of ten, but about one magnetic run in fifty ended in another state."}, "notes": ["A learned potential took the relaxation's first steps, and DFT finished it. No distortion of lower symmetry was looked for, except any that an order of spins or orbitals brings, so the crystal may be unstable against one.", "The hull is built from a list of measured and predicted phases of these elements, in the same method. Most of those were relaxed by a learned potential and then loosely by DFT, which in a few left the potential's cell as it was.", "In our tests the cohesive energies of 22 transition metals missed by 0.4 eV per atom on average, and a compound carries its elements' errors in proportion.", "The states at the Fermi level are averaged over about 0.1 eV.", "A label such as Mg1 counts that element's sites, in the structure's order.", "Our list of phases has no other structure of this formula, so none was compared."], "values": {"formation_energy_eV_per_atom": -0.073, "energy_above_hull_meV_per_atom": 44, "cohesive_energy_eV_per_atom": 2.29, "band_gap_eV": 0.0, "states_at_fermi_level_per_eV_per_atom": 0.58, "unenhanced_sommerfeld_coefficient_mJ_per_K2_per_mol_of_atoms": 1.37, "density_g_per_cm3": 2.81, "volume_Å3_per_atom": 24.03, "magnetic_order": "none", "dimensions_of_bonding": 3, "is_polar": false, "nearest_neighbours_Å": {"Mg–Ni": 2.62, "Sr–Ni": 3.15}, "neighbours": {"Sr": "1 Ni at 3.15 Å and 12 Mg at 3.54 to 3.89 Å", "Mg1": "2 Ni at 2.62 Å (180° apart), 8 Mg (4 at 3.06 and 4 at 3.12 Å) and 2 Sr at 3.89 Å", "Mg2": "2 Ni at 2.74 Å, 8 Mg (2 at 2.97, 4 at 3.06 and 2 at 3.40 Å) and 2 Sr at 3.59 Å [distorted cuboctahedron]", "Mg3": "2 Ni at 2.74 Å, 6 Mg at 2.97 to 3.60 Å and 4 Sr (2 at 3.54 and 2 at 3.66 Å)", "Ni": "8 Mg (2 at 2.62 and 6 at 2.74 Å) and 1 Sr at 3.15 Å"}, "lowest_mixture_of_other_formulas": [{"formula": "Mg2Ni", "space_group": "P6_222", "share_of_atoms": 0.5, "formation_energy_eV_per_atom": -0.123, "structure_is_from": "the Materials Project"}, {"formula": "SrMg2", "space_group": "P6_3/mmc", "share_of_atoms": 0.5, "formation_energy_eV_per_atom": -0.111, "structure_is_from": "the Materials Project"}], "energy_above_that_mixture_meV_per_atom": 44}, "structure": {"cell": {"a": 8.763, "b": 4.217, "c": 7.802}, "sites": [["Sr", "2e", 0.25, 0, 0.4121], ["Mg", "2a", 0, 0, 0], ["Mg", "2f", 0.25, 0.5, 0.0394], ["Mg", "4j", 0.0713, 0.5, 0.7161], ["Ni", "2e", 0.25, 0, 0.816]], "relaxed_in": "r²SCAN", "before_relaxation": {"source": "a calculated one from the Alexandria database", "space_group": "Pmma", "cell": {"a": 8.964, "b": 4.122, "c": 7.847}, "sites": [["Sr", "2e", 0.25, 0, 0.4098], ["Mg", "2a", 0, 0, 0], ["Mg", "2f", 0.25, 0.5, 0.0397], ["Mg", "4j", 0.0701, 0.5, 0.7114], ["Ni", "2e", 0.25, 0, 0.8167]]}}, "notes_on_the_results": {"notes": ["The formation energy is relative to fcc Sr (ferromagnetic in r²SCAN, unlike the real metal; the moments lower that metal by about 8 meV per Sr atom), hcp Mg and ferromagnetic fcc Ni.", "The relaxed crystal is itself among the listed phases, one from Alexandria.", "No lower state came from starting with parallel or opposed spins."]}, "run_times": {"relaxation_and_ground_state": ["The learned potential PET-OMat, first guess at the structure, which DFT may not use (12 atoms): 13 s on 4 vCPUs (AMD EPYC).", "r²SCAN single point, 7 runs (12 atoms): from 11 s (108 k-points, light settings) to 36 s (108 k-points, spin-polarised, light settings) on 4 vCPUs (AMD EPYC), summing to 2.5 min.", "r²SCAN single point, 5 runs: from 12 s (12 atoms, 320 k-points) to 19 s (24 atoms, 56 k-points, spin-polarised, light settings) on 16 vCPUs (AMD EPYC), summing to 78 s.", "r²SCAN relaxation (12 atoms, 144 k-points, 5 steps): 14 s on 16 vCPUs (AMD EPYC).", "r²SCAN single point with band energies (12 atoms, 168 k-points, bands at 158 k-points): 14 s on 16 vCPUs (AMD EPYC).", "Together these used 39 vCPU-minutes."]}}